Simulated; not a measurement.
{"formula": "RbBaBiO4", "space_group": "I4mm", "property": "spin–orbit splittings at the band edges", "method": {"name": "r²SCAN with spin–orbit coupling", "program": "dft", "known_error": "In our tests on 11 semiconductors with no atom heavier than tellurium, r²SCAN's split-off energies were typically 5% under the measured ones (in Carrier and Wei, arXiv:cond-mat/0403409), while its gaps are usually too narrow, and its spin splittings have had only one test against measurement (Sakano et al., arXiv:1205.3005)."}, "notes": ["The bands, and so the gap, were made self-consistent with spin–orbit coupling, with no atom moved.", "Coordinates of k are in the reciprocal axes of the conventional cell.", "The remaining notes are on the crystal's structure and ground state.", "The gap in r²SCAN is typically 20 to 30% too narrow, by our tests."], "structure": {"cell": {"a": 4.28, "c": 13.487}, "sites": [["Rb", "2a", 0, 0, 0], ["Ba", "2a", 0, 0, 0.2983], ["Bi", "2a", 0, 0, 0.6454], ["O", "2a", 0, 0, 0.4949], ["O", "2a", 0, 0, 0.7986], ["O", "4b", 0, 0.5, 0.1604]], "relaxed_in": "r²SCAN", "starting_structure": "a guess, made by putting other elements into another crystal's structure, and relaxing or resizing it with learned potentials"}, "values": {"r²SCAN_gap_without_the_coupling_eV": 1.49, "r²SCAN_gap_with_the_coupling_eV": 1.52, "valence_top_at": "near k = (0.53, 0.47, 0)", "conduction_bottom_at": "Γ", "valence_spin_splitting_meV": 3, "valence_spin_splitting_coefficient_α_eV_Å": "under 0.05", "conduction_spin_splitting_meV": 0, "conduction_spin_splitting_coefficient_α_eV_Å": "under 0.05"}, "ground_state": {"method": "r²SCAN", "program": "dft", "energy_above_hull_meV_per_atom": 0, "magnetic_order": "none"}, "notes_on_the_results": {"notes": ["Without the coupling, neither edge is a threefold level that lies clear of the other bands, so no split-off energy is given.", "Spins at the valence edge: the band's two branches lie 3.2 meV apart. The edge lies 0.072 Å⁻¹ from the zone-boundary point k = (0.5, 0.5, 0), where time reversal makes them meet, and 1.8 meV higher than the band there. Near that point they have no splitting that is linear in k, or one with a coefficient under 0.05 eV Å. The fit gives about 0.031, which is too small to be resolved here.", "Spins at the conduction edge: the band's two branches lie within 1 meV of each other. Near Γ they have no splitting that is linear in k, or one with a coefficient under 0.05 eV Å. The fit gives about 0.025, which is too small to be resolved here."]}, "run_times": {"this_property": ["r²SCAN+SOC single point with band energies (7 atoms, 72 k-points, with a search for the band edges over many further k-points): 12 s on 16 vCPUs (AMD EPYC)."]}}